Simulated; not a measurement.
{"formula": "NdFe2Ge2", "space_group": "I4/mmm", "property": "magnetic ground state among collinear orders", "method": {"name": "r²SCAN", "program": "our DFT code", "known_error": "On metals of V to Ni other than oxides and halides in our tests, it told rightly whether a magnet has a net moment or is an antiferromagnet in 82 of 96, made strong magnets' net moments 14% too large on average, and gave moments to 13 of 22 that have no magnetic order. Its competing phases and elements may have used one too. Put on one zero, their energies agreed within 0.13 meV per atom in nine of ten, but about one magnetic run in fifty ended in another state."}, "notes": ["The moments are spins alone, and a site's is that within a sphere whose radius is about 0.4 of its atom's shortest bond.", "Moments that are too large can reverse the polarisation's sign, as they do in iron.", "Nd is calculated as trivalent, with its 4f electrons held in the core, so their moment and levels are left out. Its PAW file is pslibrary's, regenerated with an added f projector that was set by agreement with VASP.", "r²SCAN puts the magnetic metals Cr, Fe and Co too low in energy beside many of their compounds, so one that has been made can seem unstable, most of all where that element is among its competing phases.", "In our tests r²SCAN made most magnetic metals' net moments too large, a few by over half. A weak moment can be several times too large, and even a large one may not be real."], "caution": "Some of these results are doubtful; see the notes after them.", "structure": {"cell": {"a": 4.008, "c": 10.932}, "sites": [["Nd", "2a", 0, 0, 0], ["Fe", "4d", 0, 0.5, 0.25], ["Ge", "4e", 0, 0, 0.3822]], "relaxed_in": "r²SCAN", "starting_structure": "a calculated one from the Materials Project"}, "values": {"magnetic_order_without_4f_moments": "ferromagnetic", "kind_of_order_is_decided_in_this_method": true, "net_moment_without_4f_moments_μB_per_formula_unit": 5.36, "magnetisation_without_4f_moments_T": 0.71, "site_moments_without_4f_moments_μB": {"Fe": 2.82, "Ge": -0.06}, "spin_polarisation_at_fermi_level_percent_without_4f_moments": -28, "list_of_orders": [{"order": "parallel spins", "energy_meV_per_magnetic_atom": 0}, {"order": "spins opposed in none of the Fe–Fe pairs at 2.83 Å and half at 5.47 Å", "energy_meV_per_magnetic_atom": 13.6}, {"order": "spins opposed in none of the Fe–Fe pairs at 2.83 Å and all at 5.47 Å", "energy_meV_per_magnetic_atom": 23}, {"order": "spins opposed in half of the Fe–Fe pairs at 2.83 Å and all at 5.47 Å", "energy_meV_per_magnetic_atom": 104}, {"order": "spins opposed in all of the Fe–Fe pairs at 2.83 Å and none at 5.47 Å", "energy_meV_per_magnetic_atom": 174}]}, "ground_state": {"method": "r²SCAN", "program": "our DFT code", "energy_above_hull_meV_per_atom": 6}, "notes_on_the_results": {"notes": ["By their coarse meshes of k-points, the list's energies can be several meV off.", "The polarisation is averaged over about 0.1 eV, and is negative since it favours the minority spin.", "This is the lowest state found from ten collinear starts. The list's distances and energies, per Fe, are from rougher runs with fewer k-points, on the structure relaxed from parallel spins. With the two compared states relaxed and with the full k-points, the best other state of short period lies 22 meV per Fe higher. An order that turns over less often, as with two layers up and two down, lies closer to parallel spins, at +10.9 meV per Fe with the full k-points, but isn't counted as the best other state. The list leaves out further states, from +122 up."]}}